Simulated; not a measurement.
{"formula": "LaNiPN", "space_group": "P4/nmm", "property": "surface energy and work function", "of": {"face": "(0 0 1)", "termination": "N, with La at 0.24 Å beneath it as cut"}, "method": {"name": "r²SCAN on a slab", "program": "dft", "known_error": "In our r²SCAN tests, work functions were 0.2 eV too low on average and up to 0.7 (37 faces of 16 crystals), and five elements' mean surface energies within 21% of measurement; compounds' are untested."}, "notes": ["The surface stress is rough: in our test on one face of a metal, it went from 0.8 to 1.9 N/m with the mesh and the thickness.", "The cut breaks 27.4 La–La (3.85 Å) and 13.7 La–N (2.50 Å) bonds per nm², for the two new faces together.", "The slab is bare and stoichiometric. A learned potential (PET-OMat) chose its cut and starting positions, from which r²SCAN relaxed it. A reconstruction may have been missed, and no other thickness was tried."], "values": {"surface_energy_J_per_m2": 0.95, "work_function_eV": 2.0, "tensile_surface_stress_averaged_over_directions_N_per_m": 2.7, "outer_atoms_move_out_from_slab_middle_A": {"N": -0.01}}, "structure": {"origin_choice": 2, "cell": {"a": 3.818, "c": 8.053}, "sites": [["La", "2c", 0.25, 0.25, 0.3298], ["Ni", "2a", 0.75, 0.25, 0], ["P", "2c", 0.25, 0.25, 0.8542], ["N", "2c", 0.25, 0.25, 0.6406]], "relaxed_in": "r²SCAN", "starting_structure": "a calculated one from the Alexandria database", "slab": {"atoms": 16, "thickness_A": 16.1, "surface_cell": {"a": 3.82, "b": 3.82, "gamma": 90.0}}}, "ground_state": {"method": "r²SCAN", "program": "dft", "energy_above_hull_meV_per_atom": 0, "magnetic_order": "none"}, "run_times": {"this_property": ["The learned potential PET-OMat, first guess at the structure, which DFT may not use (8 atoms): 8 s on 4 vCPUs (AMD EPYC).", "The learned potential PET-OMat, screening and relaxations of candidate slabs, 3 runs (at most 112 atoms): from 22 s (1 face) to 3.2 min (13 faces) on 16 vCPUs (Intel Xeon), summing to 4.1 min.", "r²SCAN relaxation in a fixed cell, 3 runs (cell with vacuum): from 11 s (16 atoms, 100 k-points, 5 steps) to 36 s (24 atoms, 50 k-points, 6 steps) on 16 vCPUs (AMD EPYC), summing to 68 s.", "r²SCAN single point, 4 runs: from 18 s (8 atoms, 2,025 k-points) to 44 s (8 atoms, 1,995 k-points) on 4 vCPUs (AMD EPYC), summing to 2.1 min.", "r²SCAN single point, 2 runs (24 atoms, 105 k-points, cell with vacuum): 24 to 25 s each on 16 vCPUs (AMD EPYC).", "Together these used 1.8 vCPU-hours.", "These runs were for 3 cuts of its faces together."]}}